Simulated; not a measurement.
{"formula": "InPS4", "space_group": "I-4", "property": "relaxed structure and ground state", "method": {"name": "PBE+D3", "program": "dft", "in_general": "The crystal is relaxed with density functional theory in a plane-wave PAW code, using PBE+D3, with spin. That is PBE, a GGA functional, with the D3(BJ) correction for dispersion forces. DFT starts from a learned potential's guess (PET-MAD or PET-OMat) where that lies near the starting structure, and from the starting structure too where the guess goes far. A few collinear magnetic orders are tried wherever a moment survives, and the relaxation keeps the starting symmetry unless such an order lowers it. All this is at 0 K, for perfectly ordered crystals, without zero-point energy, spin–orbit coupling or a Hubbard U."}, "structure": {"cell": {"a": 5.595, "c": 9.085}, "sites": [["In", "2a", 0, 0, 0], ["P", "2c", 0, 0.5, 0.25], ["S", "8g", 0.1926, 0.2539, 0.3694]], "relaxed_in": "PBE+D3", "starting_structure": "a measured one from the Crystallography Open Database", "before_relaxation": {"space_group": "I-4", "cell": {"a": 5.623, "c": 9.058}, "sites": [["In", "2a", 0, 0, 0], ["P", "2c", 0, 0.5, 0.25], ["S", "8g", 0.1943, 0.2611, 0.3698]]}}, "values": {"volume_Å3_per_atom": 23.7, "density_g_per_cm3": 3.2, "formation_energy_eV_per_atom": -0.392, "band_gap_eV": 2.27, "least_direct_gap_eV": 2.42, "magnetic_order": "none"}, "measured": ["Measured at an unlisted temperature: a = 5.623 Å and c = 9.058 Å (Diehl and Carpentier, Acta Crystallographica B 34, 1097, 1978; COD 2106498). The relaxed volume is 0.7% smaller. In the measured cell, the relaxed fractional coordinates put every atom within 0.05 Å of its measured place."], "notes_on_the_results": {"notes": ["Relaxed InPS₄: space group I-4, 6 atoms in the primitive cell, 23.70 Å³ per atom, 3.20 g/cm³", "Neighbours: In has 4 S at 2.50 Å [InS₄ tetrahedron, angles 103 to 123°]. P has 4 S at 2.06 Å. S has 1 P at 2.06 Å and 1 In at 2.50 Å (P–S–In 104°).", "Formation energy: −0.392 eV per atom, from fcc In (space group Fm-3m, not its usual form), black P (space group Cmce; measured enthalpies start from red P or else from white P, which lies higher) and orthorhombic S₈ (space group Fddd).", "Magnetism: no moments survive from a start with parallel spins.", "Band gap (PBE+D3): 2.27 eV, indirect, from the zone-boundary point k = (0.5, 0.5, 0) to Γ. The least direct gap is 2.42 eV, at the zone-boundary point k = (0.5, 0.5, 0). Here k is in the reciprocal axes of the conventional cell."]}, "run_times": {"this_calculation": ["PBE+D3 single point, 2 runs (6 atoms): 6 s (4×4×4 k-mesh, spin-polarised) and 6 s (256 k-points) on 4 vCPUs (AMD EPYC).", "PBE+D3 relaxation (6 atoms, 4×4×4 k-mesh, 6 steps): 6 s on 4 vCPUs (AMD EPYC).", "PBE+D3 single point with band energies, 2 runs (6 atoms, 4×4×4 k-mesh): 4 s (bands at 8 k-points) and 6 s (bands at 80 k-points) on 4 vCPUs (AMD EPYC).", "s-dftd3, D3 dispersion energies at several volumes (6 atoms): 1 s on 4 vCPUs (Intel Xeon).", "Together these used 1.9 vCPU-minutes."]}}